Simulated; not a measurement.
{"formula": "AgZn2Al3", "space_group": "Cmc2_1", "property": "orbital make-up of the electronic states", "method": {"name": "r²SCAN, with Löwdin's projections of the states", "program": "our DFT code", "known_error": "In our tests on 61 crystals, our DFT code and VASP agreed within 0.05 eV on a centre and 1 point on a share nine times in ten, but another choice of orbitals often changes a share by 10 to 60% of itself, and typically moves a centre by 0.1 eV, or by 0.3 for an early metal's d and 0.7 for a metal's p."}, "notes": ["Our DFT code projects the states on free atoms' orbitals, made orthogonal by Löwdin's method, and our own script averages over energy, so counts and shares are approximate.", "A shell's centre is the mean energy of the middle 80% of its filled states, over all its element's atoms, and its marks are the means around their 10% and 90% points. Its count includes its share of the bonds, so a formally empty shell has one too.", "In our tests against measurement (in arXiv:1505.05245 and arXiv:2007.11150), r²SCAN put the d states of Zn and Cd 1.6 to 3.2 eV too high.", "Energies are from the Fermi level, and states are counted down to −12 eV, or −17 for Zn 3d and Al 3p. A shell may have gaps between its marks, so its centre is a mean and needn't be a level. Weight in a distant band can pull a mark far out, and the centre too.", "Densities of states are of both spins, and are converged to about 5%, except beside narrow peaks and in dips. Those at the Fermi level are averaged over about 0.1 eV, so beside a steep edge they take in its tail."], "caution": "Some of these results are doubtful; see the notes after them.", "structure": {"cell": {"a": 11.216, "b": 6.163, "c": 5.875}, "sites": [["Ag", "4a", 0, 0.043, 0], ["Zn", "8b", 0.1175, 0.2821, 0.2989], ["Al", "4a", 0, 0.3679, 0.6893], ["Al", "8b", 0.2416, 0.0058, 0.0553]], "relaxed_in": "r²SCAN", "starting_structure": "a calculated one from the Alexandria database"}, "values": {"filled_shells": {"Ag 4d": {"electrons_per_atom": 9.8, "centre_eV": -5.79, "lower_mark_eV": -7.0, "upper_mark_eV": -4.6}, "Zn 3d": {"electrons_per_atom": 9.9, "centre_eV": -8.18, "lower_mark_eV": -8.5, "upper_mark_eV": -7.7}, "Al 3p": {"electrons_per_atom": 2.5, "centre_eV": -3.8, "lower_mark_eV": -8.3, "upper_mark_eV": -0.8}}, "states_at_the_fermi_level_per_eV_per_atom": 0.21, "mean_states_per_eV_per_atom_in_ranges_from_the_fermi_level": {"−1.5 to 0 eV": 0.29, "−0.3 to 0 eV": 0.22, "0 to 0.3 eV": 0.23, "0 to 1.5 eV": 0.29}, "shares_at_the_fermi_level_percent": {"Al 3p": 54, "Ag 4d": 3, "Zn 3d": 2, "the rest": 41}, "states_at_the_fermi_level_per_eV_per_atom_of_its_element": {"Ag 4d": 0.036, "Zn 3d": 0.01, "Al 3p": 0.23}}, "ground_state": {"method": "r²SCAN", "program": "our DFT code", "energy_above_hull_meV_per_atom": 87, "magnetic_order": "none"}, "notes_on_the_results": {"notes": ["Within 1.5 eV of the Fermi level the density of states, per eV and atom and averaged over about 0.1 eV, is highest (0.37) at the upper end of that range. Within 1.5 eV of the Fermi level it is lowest (0.21) at the Fermi level.", "The rest of the states lies in shells that aren't named, such as most elements' outer s, or in no orbital, as between the atoms. At the Fermi level it is so large that the named shells are a poor description. Most metals' empty p shells aren't projected on, so their neighbours' counts and shares take in part of that weight."]}, "run_times": {"this_property": ["Our DFT code, r²SCAN single point with density of states (12 atoms, 294 k-points, 1,584-point k-mesh for the density of states): 38 s on 16 vCPUs (AMD EPYC)."]}}